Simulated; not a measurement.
{"formula": "BaZn(CO3)2", "space_group": "R-3", "property": "electric field gradients and quadrupole couplings", "method": {"name": "r²SCAN", "program": "dft", "known_error": "In our tests on 74 crystals, 83 quadrupole couplings of various elements lay typically 10% from the measured ones, and within 25% four times in five, though small ones can be far off."}, "notes": ["The gradients are for atoms at rest. Vzz is the tensor's principal value of largest size. A coupling is the size of eQVzz/h, for the isotope's tabulated quadrupole moment Q (Stone, IAEA, INDC(NDS)-0833, 2021).", "The remaining notes are on the crystal's structure and ground state.", "The gap in r²SCAN is typically 20 to 30% too narrow, by our tests."], "caution": "Some of these results are doubtful; see the notes after them.", "values": {"sites": {"Ba": {"Vzz_1e21_V_per_m2": -0.84, "asymmetry": 0.0, "isotope": "137Ba", "quadrupole_coupling_size_MHz": 4.78, "highest_NQR_line_MHz": 2.39}, "Zn": {"Vzz_1e21_V_per_m2": 0.47, "asymmetry": 0.0, "Vzz_axis": "along c", "isotope": "67Zn", "quadrupole_coupling_size_MHz": 1.39, "highest_NQR_line_MHz": 0.417}, "C": {"Vzz_1e21_V_per_m2": 2.97, "asymmetry": 0.0}, "O": {"Vzz_1e21_V_per_m2": -12.8, "asymmetry": 0.96, "isotope": "17O", "quadrupole_coupling_size_MHz": 7.91, "highest_NQR_line_MHz": 2.11}}}, "structure": {"cell": {"a": 5.015, "c": 17.078}, "sites": [["Ba", "3a", 0, 0, 0], ["Zn", "3b", 0, 0, 0.5], ["C", "6c", 0, 0, 0.2378], ["O", "18f", 0.0442, 0.4673, 0.9069]], "relaxed_in": "r²SCAN", "starting_structure": "a calculated one, made by putting other elements into a structure from the Materials Project or the Crystallography Open Database and relaxing it with the learned potential PET-OMat"}, "ground_state": {"method": "r²SCAN", "program": "dft", "energy_above_hull_meV_per_atom": 25, "magnetic_order": "none"}, "notes_on_the_results": {"notes": ["Where the asymmetry is near 1, Vzz's sign and axis say little."]}, "run_times": {"this_property": ["r²SCAN single point with electric field gradients (10 atoms, 320 k-points): 9 s on 4 vCPUs (AMD EPYC)."]}}